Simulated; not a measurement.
{"formula": "FePtCu", "space_group": "P2_1/m", "property": "magnetocrystalline anisotropy and orbital moments", "method": {"name": "r²SCAN with spin–orbit coupling, in the projected form, by second variation, summed by tetrahedra", "program": "dft", "known_error": "On 20 ferromagnetic metals in our tests, given their measured structures and orders, it had the measured easy direction for 16 and the anisotropy constant within a factor of two for 10, but another order can reverse its sign. r²SCAN has no unique form for spins that can tilt. On 60 random magnets with small cells, in the DFT code but with smearing, older PAW data and coarser k-meshes, the spin–orbit part in its multicollinear form, which we trust less, differed from the projected form's by a median of 21%, and had the other sign for 6. In the projected form, second variation came within 10% of self-consistent runs for 56 of the 58 of those that had both."}, "notes": ["The anisotropy field is 2K/M, the magnetic hardness is √(K/μ₀M²), and the bound on the energy product is for a coercivity as large as that field.", "With so heavy an element, second variation can be a third off a self-consistent result.", "The anisotropy is for 0 K, and includes the dipolar energy. We haven't tested the orbital moments against measurements.", "The remaining notes are on the crystal's structure and ground state.", "r²SCAN puts the magnetic metals Cr, Fe and Co too low in energy beside many of their compounds, so one that has been made can seem unstable, most of all where that element is among its competing phases.", "r²SCAN can give a metal moments that are too large, or that the real one lacks, and can choose the wrong order."], "values": {"anisotropy_constant_MJ_per_m3": 3.6, "anisotropy_energy_meV_per_magnetic_atom": 0.89, "easy_axis": "[1 0 −0.44]", "hard_axis": "[0.77 0 1]", "direction_is_clear_of_the_k_point_error": true, "anisotropy_field_T": 9.0, "magnetic_hardness_parameter": 2.11, "bound_on_the_energy_product_kJ_per_m3": 202, "spin_magnetisation_T": 1.01, "orbital_moments_μB": {"spins along [1 0 −0.44]": {"Fe": 0.061, "Pt": 0.069, "Cu": 0.001}, "spins along b": {"Fe": 0.068, "Pt": 0.079, "Cu": -0.003}}}, "structure": {"cell": {"a": 4.546, "b": 4.373, "c": 4.56, "beta": 119.23}, "sites": [["Fe", "2e", 0.1897, 0.25, 0.0218], ["Pt", "2e", 0.5135, 0.25, 0.6889], ["Cu", "2e", 0.8527, 0.25, 0.3514]], "relaxed_in": "r²SCAN", "starting_structure": "a calculated one from the Alexandria database"}, "ground_state": {"method": "r²SCAN", "program": "dft", "energy_above_hull_meV_per_atom": 57, "magnetic_order": "ferromagnetic"}, "notes_on_the_results": {"notes": ["Spin–orbit coupling is added to the collinear state by second variation. In r²SCAN the spin moments within atomic spheres are Fe 3.21, Pt 0.31, Cu 0.05 μB. The magnetic atoms are taken to be those of Fe.", "The easiest direction is [1 0 −0.44]. Spins along b cost 0.89 meV per magnetic atom more, and along [0.77 0 1], the hardest, 2.49. The barrier between the first two is K = 3.60 MJ/m³, to within about 0.13 from the k-points and how they are summed.", "In meV per magnetic atom, the energy along b less that along [1 0 −0.44] is made of +0.85 from spin–orbit coupling in second variation with smearing, +0.06 from removing the smearing and −0.02 from the dipolar fields between the atoms (without a sample's shape). Half the change in each element's spin–orbit energy is Fe −0.05, Pt +0.79, Cu +0.07. That splits what two elements cause together equally between them, and would add up to the first part if second order were exact.", "Orbital moments are means over a site's atoms, projected on orthogonalised (Löwdin) atomic orbitals, in second variation, and positive where parallel to the atom's spin.", "The dipolar part is summed over the spin density of the run without spin–orbit coupling. It leaves out each atom's field on itself, taking an atom to be all the points that lie nearest to it.", "In its projected form, r²SCAN sees the spin density only along the direction that is being tested, so a tilt of the spins away from that direction has no exchange field.", "The finest k-mesh has 13,824 points. The directions' energies are summed on it by tetrahedra, which have no smearing but converge more slowly with the k-mesh. The density, the spin and orbital moments and the elements' shares have a Gaussian smearing of 0.1 eV. The PAW data and the cutoff, of 627 eV, are the defaults of the DFT code."]}, "run_times": {"this_property": ["r²SCAN single point (6 atoms, 512 k-points, spin-polarised): 75 s on 4 vCPUs (Intel Xeon).", "NumPy and SciPy, dipolar sum over the spin density: 6 s on 4 vCPUs (Intel Xeon).", "r²SCAN single point with force-theorem magnetic anisotropy, continued from the converged state, 2 runs (6 atoms, 512 k-points, spin-polarised): 13 min (4,096-point k-mesh for the non-self-consistent bands) and 33 min (13,824-point k-mesh for the non-self-consistent bands) on 4 vCPUs (Intel Xeon).", "Together these used 3.1 vCPU-hours."]}}